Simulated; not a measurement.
{"film": "amorphous InGaZnO₄ (cooled at 3 K/ps)", "defect": "one added H", "method": "Plane-wave PAW DFT in VASP 6.6.1, with the potentials In_d, Ga_d_GW, Zn, O and H, at 450 eV, in a periodic amorphous cell of about 72 metal atoms, made self-consistent at the one k-point (¼, ¼, ¼). Each run begins with a rough one in PBEsol, which in a charged cell gives a BRMIX warning, as it starts from neutral atoms. Every run is a single point at a structure that r²SCAN relaxed in our DFT code, in a cell that a learned potential had quenched. A defect's structure is a minimum from a search about one site. It needn't be the lowest there, nor its charge the stable one. The cell has one defect for about 100 O, and a uniform background cancels any charge. Its O are matched to the perfect film's by the least movement, which also names any vacant site, and a distance from the defect is from the nearest of that site and its H. r²SCAN and LAK are meta-GGAs, and HSE06 is a screened hybrid. A quadrupole coupling, as NMR sees it, is C_Q = eQV_zz/h, where V_zz is the largest principal value in size of the electric field gradient at the nucleus, with the atoms at rest and no spin. η is that tensor's asymmetry, from 0 to 1, and near 1 the sign of C_Q means little. Q is 2.85783 for ²H, −25.58 for ¹⁷O, 772 for ¹¹⁵In, 107 for ⁷¹Ga and 122 for ⁶⁷Zn, in mb (Pyykkö, Mol. Phys. 116, 1328, 2018), the last good to 8%. The cores are frozen, so their polarisation is left out. The atoms described are any H, any hydroxyl's O, the nearest metal to any H on metal and, where electrons are trapped, the nearby metal or pair of metals whose spheres gain most s electrons in r²SCAN. Beside an H, those must also match the metals that hold the electrons in our DFT code. If that leaves no O or no metal, the most changed one is added, which is that within 4 Å whose 1s level the defect moves most, up or down. In, Ga and Zn count as bonded to O within 2.65, 2.35 and 2.5 Å, and to H within 2.45, 2.2 and 2.25, and H to O within 1.3.", "film's_making": "The film is modelled by 8 cubic, periodic and stoichiometric cells of 168 atoms, with no surface and no hydrogen of their own. A learned potential cooled each from a melt, at 3 K/ps from 1,900 to 700 K, at no pressure. r²SCAN relaxed the cells to zero pressure, though a cube keeps a shear stress of about 1 GPa, and aged them: it put a vacancy (neutral, and +2) or a proton at each O, or a hydride beside each metal atom, relaxed, undid that and relaxed again, and kept any form that was over 0.04 eV lower with no O–O or metal–metal bond. A wider search can still find lower ones. A sputtered or ALD film isn't made so, and its structure may differ.", "known_errors": "Against PySCF's r²SCAN with all electrons in 11 small molecules, the gradients at In, Ga and Zn were on average 10 to 12% too small with the usual potentials, and 2 to 4% with semicore ones, which free the next s and p shells. With either they were about 4% too small at O, and 3% too large at H. In four cells of amorphous InGaZnO₄, semicore potentials raised In's by 10%, Ga's by 9% and Zn's by 4%. No value here is corrected for that. In five defects' cells with the usual potentials, a cutoff of 600 eV or four k-points moved an element's in r²SCAN by under 1% on average. No larger cell was tried, and no second code has repeated a film.", "lab_check": "Against seven measured couplings of Zn, Ga and O in crystalline oxides and hydroxides, r²SCAN's median miss was 20%, which misses our bar of 15%, LAK's 20% and HSE06's 18%. r²SCAN's were 20 to 26% too small at three Ga, 43% at the one Zn, and up to 17% too large at three O. With semicore potentials, which we tried afterwards, its median miss was 18%. We found none at In or H, or in a film.", "series": "Quadrupole couplings: added H atoms in amorphous InGaZnO₄ (cooled at 3 K/ps)", "cell": {"name": "cell 3, site 85", "atoms_with_no_defect": "In24 Ga24 Zn24 O96", "side_Å": 12.85, "film's_density_g/cm³": 5.88}, "charge": "+1", "hydrogen_is": "a hydroxyl", "atoms_within_4_Å_of_the_defect_or_described_below,_by_their_numbers_in_this_cell,_xyz_in_Å": "H 168: 0.00 0.00 0.00; O 130: 0.63 0.53 0.54; O 103: -1.07 -0.90 -1.33; In 13: 0.26 2.57 0.02; Zn 59: -0.04 -2.48 -0.81; In 19: 2.33 -0.62 1.01; Ga 41: -1.04 0.53 -2.44; O 95: -1.15 2.05 -1.41; Zn 50: -2.56 -1.36 -0.07; O 85: -1.27 -2.59 0.72; O 118: 1.75 -2.51 0.07; O 160: -1.63 2.28 1.34; O 162: 3.31 -0.37 -0.81; Zn 70: -2.25 0.90 2.57; O 87: 0.42 0.75 -3.55; O 139: -3.03 -0.72 1.95; Zn 52: -2.84 2.32 -0.32; O 136: 1.71 -1.32 2.98; O 164: -3.77 0.41 -0.23; O 128: 1.19 3.07 1.94; O 126: 2.05 2.91 -1.46", "about_this_form": ["The film doesn't go back once this defect is undone, so its changes include a lasting rearrangement."], "nuclei": [{"nucleus": "²H of atom 168", "is": "a hydroxyl's H", "neighbours_(and_how_many_O_each_metal_has)": "nearest O at 0.980 and 1.93 Å; its O has In at 2.11 Å (6 O), In at 2.14 Å (6 O)", "C_Q_MHz": {"r²SCAN": 0.247, "LAK": 0.247, "HSE06": 0.248}, "η": {"r²SCAN": 0.1, "LAK": 0.11, "HSE06": 0.1}}, {"nucleus": "¹⁷O of atom 130", "is": "a hydroxyl's O", "neighbours_(and_how_many_O_each_metal_has)": "In at 2.11 Å (6 O), In at 2.14 Å (6 O); H at 0.980 Å", "from_the_defect_Å": 0.98, "in_the_perfect_film": "Zn at 1.94 Å (4 O), In at 2.07 Å (6 O), In at 2.10 Å (6 O)", "moved_from_there_Å": 0.16, "in_the_perfect_film_in_r²SCAN": {"C_Q_MHz": 4.67, "η": 0.6}, "C_Q_MHz": {"r²SCAN": 6.59, "LAK": 6.32, "HSE06": 6.82}, "η": {"r²SCAN": 0.76, "LAK": 0.9, "HSE06": 0.7}}, {"nucleus": "⁶⁷Zn of atom 50", "is": "the most changed metal within 4 Å", "neighbours": "O at 1.96, 2.01, 2.07, 2.15 and 2.16 Å; nearest metal Ga at 2.71 Å", "from_the_defect_Å": 2.9, "in_the_perfect_film": "O at 1.93, 2.03, 2.04 and 2.05 Å; nearest metal Zn at 2.76 Å", "moved_from_there_Å": 0.96, "in_the_perfect_film_in_r²SCAN": {"C_Q_MHz": 28.6, "η": 0.62}, "C_Q_MHz": {"r²SCAN": 27.7, "LAK": 28.4, "HSE06": 28.0}, "η": {"r²SCAN": 0.26, "LAK": 0.26, "HSE06": 0.28}}], "other_atoms_within_4_Å": {"columns": "the atom (and its neighbours), its distance from the defect in Å, C_Q in MHz in the perfect film in r²SCAN, the same here in r²SCAN, LAK and HSE06, and η here in r²SCAN", "rows": ["O 103 (GaZn2, was GaZn3) 1.93 -2.86 4.15 3.90 4.27 0.69", "In 13 (6 O) 2.58 198 221 219 232 0.84", "Zn 59 (4 O) 2.61 15.7 16.6 17.0 16.9 0.52", "In 19 (6 O) 2.61 200 -180 -180 -192 0.74", "Ga 41 (4 O) 2.70 17.1 16.5 16.6 17.2 0.78", "O 95 (InGaZn) 2.74 4.92 4.98 4.67 5.16 0.59", "O 85 (GaZn2, was Ga2Zn2) 2.97 2.46 3.18 2.85 3.38 0.55", "O 118 (InGaZn2) 3.06 -2.82 3.07 2.91 3.19 0.56", "O 160 (InGaZn2) 3.11 2.22 2.08 2.01 2.15 0.19", "O 162 (In2Zn) 3.43 4.28 4.76 4.31 5.05 0.69", "Zn 70 (4 O) 3.53 -17.2 13.6 13.8 13.8 0.75", "O 87 (InGa2) 3.65 4.85 4.90 4.51 5.14 0.31", "O 139 (Ga2Zn2, was InGa2Zn) 3.67 3.89 3.60 3.49 3.68 0.89", "Zn 52 (5 O) 3.68 14.4 13.9 14.2 13.8 0.61", "O 136 (InGa2Zn) 3.68 -2.88 -2.84 -2.65 -2.98 0.94", "O 164 (InGaZn2, was InGaZn) 3.80 4.35 2.34 2.17 2.49 0.93", "O 128 (In2GaZn) 3.83 -2.18 -2.42 -2.32 -2.52 0.76", "O 126 (In4) 3.84 1.31 1.46 1.31 1.58 0.35"]}, "run_times": ["r²SCAN ground state, with core levels and field gradients, in VASP, 2 runs (168 to 169 atoms): 471 to 847 s each on 16 vCPUs (AMD EPYC, Intel Xeon).", "LAK ground state, with core levels and field gradients, in VASP (169 atoms): 994 s on 16 vCPUs (AMD EPYC).", "HSE06 ground state, with core levels and field gradients, in VASP (169 atoms): 2,979 s on 16 vCPUs (Intel Xeon)."]}